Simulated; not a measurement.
{"formula": "K2NbCl6", "space_group": "P4/mnc", "property": "lattice thermal conductivity", "of": {"temperature_K": 600}, "method": {"name": "the phonons' Boltzmann equation with three-phonon, four-phonon and isotope scattering but none by spins, and wave-like tunnelling between branches, on forces from r²SCAN+rVV10", "program": "The DFT code, phono3py 4.13 and FourPhonon 1.3, with our own scripts for the force constants", "known_error": "Our test against measurement left out runs that failed such a check."}, "notes": ["The crystal is taken as perfectly ordered, and any mixing of its elements on one kind of site, as in a solid solution, would usually lower the conductivity, and greatly if their masses differ widely.", "The forces are those of the ferromagnetic state that was calculated, at 0 K. Heat that the spins carry is left out, and so is their scattering of phonons. That scattering would lower the lattice's part, above all where the spins are disordered. In our test at 300 K, MnF₂, MnO and MnTe, and NiO and Fe₂O₃ with a U, came out at 0.7 to 1.4 times their measured conductivities, but Cr₂O₃ at 3.4 times.", "An element's sites are numbered in the order in which the structure lists them.", "Wavevectors q are in the reciprocal axes of the conventional cell.", "The remaining notes are on the crystal's structure and ground state.", "Without a U, the gap in r²SCAN+rVV10 of a compound with moments on an open d shell can be several times too narrow.", "r²SCAN+rVV10 can choose the wrong magnetic order, or give one to a crystal that really has none."], "caution": "Some of these results are doubtful; see the notes after them.", "structure": {"cell": {"a": 6.758, "c": 10.37}, "sites": [["K", "4d", 0, 0.5, 0.25], ["Nb", "2a", 0, 0, 0], ["Cl", "4e", 0, 0, 0.2363], ["Cl", "8h", 0.1974, 0.2962, 0]], "relaxed_in": "r²SCAN+rVV10", "starting_structure": "a calculated one from the Materials Project"}, "values": {"conductivity_W_per_m_K": null}, "ground_state": {"method": "r²SCAN+rVV10", "program": "dft", "energy_above_hull_meV_per_atom": 0, "magnetic_order": "ferromagnetic", "kind_of_order_is_decided_in_this_method": false}, "notes_on_the_results": {"notes": ["The conductivity isn't settled, since the fitted force constants miss the harmonic forces by 5.2%, where the limit is 5%. That is a failure of the fit, which in a magnet or a metal can come of the electrons changing their state as the atoms move.", "In displacements as large as thermal motion's at 600 K the cubic forces are 34.7% of the harmonic ones, and we trust force constants of the lattice at rest only up to 30%. Its phonons' widths are on average 45.7% of their frequencies, counting none as over 100%, where we trust this perturbation theory only up to 8%. Without four-phonon scattering, whose calculated rates are unsure once they are so high, the mean width would be 27.9%. The solution itself came to 0.31 W/(m K), as a mean over directions. That and the figures below may be far off, and count as no values. In our tests, crystals that were too anharmonic mostly came out at 0.4 to 0.9 times their measured conductivities, but CuI at 4 times. The force constants were fitted to the forces in 66 randomly displaced supercells, without the long-range forces of Born charges, for which the crystal's gap in r²SCAN+rVV10 is too narrow.", "By direction, the solution came to 0.30 W/(m K) in the plane of a and b, and 0.33 along c.", "The heat capacity is 1.55 MJ/(m³ K). In displacements as large as classical thermal motion's, the cubic forces are 35% of the harmonic ones. The strongest bonds set that figure, which says little of a loosely held atom. Over all the modes, most of which carry little heat, the phonons' widths are on average 45.7% of their frequencies, and would be 27.9% without four-phonon scattering. Four-phonon collisions make 37% of the scattering of those that carry the heat.", "Half of the heat is carried by phonons below 35 cm⁻¹, and nine tenths below 316, in a spectrum that reaches 357 and whose widest gap runs from 174 to 211. Half is carried by free paths of over 0.44 nm, in modes that hold 2.4% of the heat capacity. Half is carried by phonons that are faster than 1.4 km/s, and half by those that live longer than 0.30 ps. These medians follow whichever modes still carry the heat, so more scattering can raise them.", "By frequency, in steps of 50 cm⁻¹ from zero, the shares of the heat are 62, 10, 3, 3, 6, 4 and 12%, with 1% above 350. By branch, counted from the lowest at each wavevector, the first 6 carry 23, 13, 6, 3, 13 and 3%, and the other 48 together 40%.", "These are the 8 modes with the largest shares of the heat on this mesh of 405 wavevectors, each with its number of equivalent wavevectors, its frequency, speed and lifetime, and their joint share: branch 5 at q = (1/9, 0, 0), ×4, 20 cm⁻¹, 3.5 km/s, 1.7 ps, 4.4%; branch 5 at q = (1/9, 1/9, 0), ×4, 23 cm⁻¹, 2.9 km/s, 1.7 ps, 2.8%; branch 3 at q = (0, 0, 1/5), ×2, 20 cm⁻¹, 3.0 km/s, 2.1 ps, 2.6%; branch 1 at q = (1/9, 0, 0), ×4, 6 cm⁻¹, 1.1 km/s, 8.3 ps, 2.3%; branch 1 at q = (2/9, 1/9, 0), ×8, 22 cm⁻¹, 2.6 km/s, 1.1 ps, 2.3%; branch 1 at q = (1/9, 0, 1/5), ×8, 12 cm⁻¹, 1.6 km/s, 1.7 ps, 1.8%; branch 5 at q = (1/9, 0, 1/5), ×8, 29 cm⁻¹, 2.8 km/s, 0.49 ps, 1.6%; branch 2 at q = (1/9, 0, 1/5), ×8, 14 cm⁻¹, 1.6 km/s, 1.5 ps, 1.6%. The modes nearest Γ also stand for the longer waves that the mesh misses, so their shares, and those of the lowest frequencies, depend on the mesh. The four-phonon rates are sampled at random, so the lifetime and share of a mode that is scattered mostly that way can be far off.", "It would be 15% higher without four-phonon scattering, the same with one isotope of each element, and the same by relaxation times, which treat every collision as resisting the flow. Tunnelling between modes gives 79% of it, or 0.24 W/(m K), which is left out of the shares of the heat above. Our own correction for the longest sound waves, which phono3py's mesh samples poorly, gives 2% of the conductivity. In grains of 100 nm, whose walls scatter every phonon, it is 0.31 W/(m K), or 100% as much. That includes 0.24 W/(m K) of tunnelling, which was calculated again with the walls' scattering added to the modes' widths. Of the heat in those grains, tunnelling aside, half is carried below 36 cm⁻¹ and nine tenths below 316, and the lowest three branches carry 41%. With tunnelling, the conductivity within such a grain is 0.30 W/(m K) along a, 0.30 along b and 0.33 along c. Tunnelling isn't calculated again for the mean values without four-phonon scattering and with one isotope of each element, but is held at 0.24 W/(m K).", "By the fitted force constants, the lowest optical mode at Γ is 12 cm⁻¹, with 60% of its kinetic energy on Cl (30% on Cl2 and 30% on Cl1) and 40% on K; and the lowest mode of the waves that double the cell, at Z, is 24 cm⁻¹, moving the atoms mostly perpendicular to c, with 48% of its kinetic energy on Cl (30% on Cl2 and 17% on Cl1), 31% on K and 22% on Nb. Under 40 cm⁻¹ the fit can be off by tens of cm⁻¹, and can hide a weak instability. A mode can be low because its atoms are heavy, so these shares needn't show which atom is held most loosely.", "At 600 K its phonons are strongly damped. Heat then also shifts their frequencies, which is left out, and can change the value by a third or more.", "In its harmonic spectrum, by frozen waves, a mode at Γ or on the zone's boundary is too soft, beside the calculation's noise, to be sure of its frequency or that it's real.", "The remaining notes are on the crystal's structure and ground state.", "The magnetic order is undecided, since the lowest states are too close to rank with confidence.", "A distortion to a lower symmetry strains the crystal by up to 0.5% and shifts atoms by up to 0.01 Å, which is averaged out in the structure that is given."]}, "run_times": {"this_property": ["Drawing of randomly displaced supercells: 1 s on 4 vCPUs (Intel Xeon).", "r²SCAN+rVV10 single point, 70 runs (spin-polarised): from 80 s (54 atoms, 12 k-points) to 14 min (90 atoms, 20 k-points) on 16 vCPUs, summing to 4.8 h.", "phono3py and FourPhonon, phonon Boltzmann transport with three-phonon scattering and randomly sampled four-phonon processes, after a fit of force constants to given forces (18 atoms, 405 three-phonon q-points): 2.4 min on 16 vCPUs (AMD EPYC).", "Together these used 77 vCPU-hours."]}}